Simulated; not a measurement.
{"step": "CH2CNHC* → CH2CNC* + H*", "face": "Co(0001)", "about": "Part of a network of reactions for the thermal atomic layer deposition of Co on itself. The slab was cut from the crystal at rev-vdW-DF2's lattice (a = 2.478, c = 4.003 Å), and is 6.0 Å thick, with its lowest 50% of atoms held. It's a magnet in rev-vdW-DF2, with up to 1.7 μB on an atom, and the learned potentials that proposed its structures take no spin. In rev-vdW-DF2's tests of this slab with Cl, CO and an adatom, a finer k-mesh than the energies' moved an energy of adsorption by up to 0.02 eV (1.2%), a wider cell (where the site was the same) by 0.01 eV (0.7%), and more held layers by 0.02 eV (0.9%), where the percentages are of those energies' mean size. r²SCAN+rVV10 makes the clean slab a stronger magnet than rev-vdW-DF2 does (1.80 μB an atom against 1.67), and can stand apart on it: counted from CH₄ and H₂, it puts a C atom 0.67 eV higher, against at most 0.13 on the pure metals without spin.", "method": "Plane-wave PAW DFT in our DFT code. rev-vdW-DF2 made the structures and vibrations, from starts that learned potentials proposed, and r²SCAN+rVV10, optB88-vdW and RPBE are single points on those structures. optB88-vdW is close kin to rev-vdW-DF2, so their agreement shows little, and RPBE has no dispersion, so it binds large fragments too weakly. A star marks what is adsorbed. Each fragment is alone in its cell on a clean face, where a film that grows is crowded and rough. Energies are electronic, with no zero-point energy unless they say so. The slab is Co64, with its lowest 32 atoms held, in a cell of 0.85 nm² by 22.5 Å, with a dipole correction. Its k-mesh is 2×2 shifted for structures and 3×3 shifted for energies, which are extrapolated from a Gaussian smearing of 0.2 eV. Each energy had a search for lower electronic states. rev-vdW-DF2's also tested for a magnet, and the other methods have spin only where it found one. Wavenumbers are with the slab held still, so by the reduced mass the stretch of a bond to one of its atoms is too low, by up to about half where that atom is much the lighter. Reactants and products are each at their lowest found, and apart, from runs that aren't among those timed here. Atoms count as bonded within 1.22 times the sum of their covalent radii plus 0.1 Å, and hollows of different stacking aren't told apart.", "search": "The learned potential PET-MAD began 18 scans and 40 guesses with the bonds half made, and refined the lowest, which it also tried at 24 other places. Another learned potential climbed from 32 copies of the lowest tops. DFT tried 3 of the lowest paths, and a lower one may exist. Moves between sites and conformers are taken to be faster than the step. One calculator jumped between all these structures, which is the likely cause of any warning on its trajectory's energy.", "known_errors": ["Against 15 barriers of small molecules on Ru, Rh, Ir and NiAl, derived from measurements (three are those of functionals that match molecular beams, one of them RPBE), the mean absolute error was 0.41 eV (46% of the mean size) in rev-vdW-DF2, 0.50 (55%) in r²SCAN+rVV10, 0.35 (39%) in optB88-vdW and 0.16 (18%) in RPBE. On average rev-vdW-DF2 put the 7 from the gas 0.56 eV (77%) too low, the 5 splittings on the surface 0.29 eV (31%) too low and the 3 recombinations 0.28 eV (22%) too high. In rev-vdW-DF2, 29 differences between them of over 0.2 eV (0.87 on average) were 58% off, and 86% had the right sign. So rev-vdW-DF2 missed our pass mark (0.2 eV and 25%, with differences under 50% off and 85% right in sign). RPBE met it. Trends between faces are barely tested. No measured case had a halogen, a precursor or a large ligand, or was on Mo or a silicide.", "A random 162 steps were searched again on PET-MAD alone, about three times as hard and from another seed. In rev-vdW-DF2 its top was over 0.1 eV lower (about 14% of a typical barrier) in 24, and that much higher in 11. Only 10 of the lower ones were converged saddles that lead to the products, and those were at most 0.5 eV lower.", "As a test of the program alone, VASP made r²SCAN+rVV10 single points on the same structures for 1099 steps of smaller fragments without spin. Its barriers differed from our DFT code's by a mean 0.004 eV (0.6% of their mean size), and by at most 0.03."], "outcome": "The top is a saddle that was converged on DFT's forces, with a negative curvature along its mode. DFT relaxations from its two sides gave the structures before and after it. Those could stop at 0.05 eV/Å, so either may be a shelf and no true minimum.", "top_above_the_reactants_eV": {"rev-vdW-DF2": 1.17, "r²SCAN+rVV10": 1.22, "optB88-vdW": 1.21, "RPBE": 1.2, "range": "0.05 eV, 4% of their mean size (0.05 eV without RPBE)"}, "reaction_energy_eV": {"rev-vdW-DF2": 0.05, "r²SCAN+rVV10": 0.0, "optB88-vdW": 0.04, "RPBE": 0.04, "range": "0.05 eV, of values near zero (0.05 eV without RPBE)", "signs": "too near zero to tell"}, "rates": {"about": "By transition-state theory, at kT/h over the highest in free energy of the top and the two sides, with no tunnelling, diffusion or count of equivalent paths. Where two fragments meet, a constant is per site, and is to be multiplied by both coverages. The adsorbate's atoms vibrate harmonically on a rigid slab, with imaginary modes and those under 50 cm⁻¹ raised to that, which understates the entropy of what is loosely bound.", "°C": [200, 300, 400], "forward": {"rev-vdW-DF2_zero_point_change_to_the_top_eV": -0.2, "rev-vdW-DF2_prefactor_over_the_top_at_300_°C_per_s": "1.0e+13", "log10_rate_constant_per_s": {"rev-vdW-DF2": [2.6, 4.5, 5.8], "r²SCAN+rVV10": [2.1, 4.0, 5.4], "optB88-vdW": [2.2, 4.2, 5.5], "RPBE": [2.3, 4.2, 5.6], "range": [0.5, 0.5, 0.4], "range_without_RPBE": [0.5, 0.5, 0.4]}}, "backward": {"rev-vdW-DF2_zero_point_change_to_the_top_eV": -0.04, "rev-vdW-DF2_prefactor_over_the_top_at_300_°C_per_s": "7.3e+12", "log10_rate_constant_per_s": {"rev-vdW-DF2": [1.3, 3.3, 4.8], "r²SCAN+rVV10": [0.3, 2.5, 4.1], "optB88-vdW": [0.8, 2.9, 4.4], "RPBE": [0.9, 3.0, 4.5], "range": [1.0, 0.8, 0.7], "range_without_RPBE": [1.0, 0.8, 0.7]}}}, "in_rev-vdW-DF2": {"apart": {"CH2CNHC*": "C to 3 Co (×2); N to 1 Co; C to 1 Co", "CH2CNC*": "C to 3 Co (×2); N to 1 Co; C to 1 Co", "H*": "H to 3 Co"}, "along_the_path": {"before": {"eV_against_the_top_on_the_structures_mesh": -1.16, "parting_N2–H3_Å": 1.03, "bonded": "C to 3 Co (×2); N to 1 Co; C to 1 Co"}, "top": {"eV_against_the_top_on_the_structures_mesh": 0.0, "parting_N2–H3_Å": 1.43, "bonded": "C to 3 Co (×2); N to 1 Co; H to 1 Co; C to 1 Co"}, "after": {"eV_against_the_top_on_the_structures_mesh": -0.87, "parting_N2–H3_Å": 2.63, "bonded": "C to 3 Co (×2); N to 1 Co; H to 2 Co; C to 1 Co"}}, "at_the_top": {"bonds_to_the_slab_Å": {"C1–Co(s)": [1.85, 1.87, 1.96], "N2–Co(s)": [2.02], "H3–Co(s)": [1.75], "C4–Co(s)": [1.93, 2.22, 2.31], "C5–Co(s)": [2.12]}, "own_bonds_Å": {"C1–N2": 1.37, "N2–C4": 1.45, "C4–C5": 1.41, "C5–H6": 1.09, "C5–H7": 1.1}, "bader_charge_e": -0.99, "bader_charges_e": {"C1": -0.04, "N2": -0.98, "H3": 0.07, "C4": 0.02, "C5": -0.15, "H6": 0.04, "H7": 0.05}, "work_function_eV": {"clean": 5.21, "with_it": 5.08}, "d_band_centre_of_the_bonded_atoms_when_clean_eV": -1.39, "moment_of_the_cell_μB": {"clean": 106.89, "with_it": 104.0}, "largest_move_of_a_slab_atom_Å": 0.15, "wavenumbers_cm-1": "1364i 157 199 254 292 393 431 481 519 583 634 793 823 847 1017 1113 1173 1232 1415 2989 3078", "structure_Å": "C1 0.00 0.00 1.19; N2 0.13 1.19 1.86; H3 -0.95 1.97 1.33; C4 1.35 1.91 1.59; C5 1.46 3.19 2.17; H6 2.45 3.60 2.38; H7 0.67 3.54 2.85; Co(s) 1.21 -0.80 0.04; Co(s) -0.12 1.45 -0.13; Co(s) -1.32 -0.77 0.10; Co(s) 2.43 1.35 0.09; Co(s) 1.18 3.55 0.10"}}, "run_times": ["a search for a fragment's poses with the learned potential PET-MAD (71 atoms): 405 s on 16 vCPUs (AMD EPYC).", "a search for a step's saddles with the learned potential PET-MAD (71 atoms): 532 s on 16 vCPUs (Intel Xeon).", "rev-vdW-DF2 search for a saddle and its ends in our DFT code, with the learned potential PET-MAD choosing the steps, 2 runs (71 atoms): 593 to 1,414 s each on 16 vCPUs (Intel Xeon).", "rev-vdW-DF2 relaxation of a slab in our DFT code (64 atoms): 82 s on 16 vCPUs (Intel Xeon).", "rev-vdW-DF2 single point on a slab in our DFT code, with a search for lower electronic states, 3 runs (64 to 71 atoms): 138 to 326 s each on 16 vCPUs (Intel Xeon).", "r²SCAN+rVV10 single point on a slab in our DFT code, with a search for lower electronic states, 2 runs (64 to 71 atoms): 241 to 1,221 s each on 16 vCPUs (AMD EPYC, Intel Xeon).", "optB88-vdW single point on a slab in our DFT code, with a search for lower electronic states, 2 runs (64 to 71 atoms): 277 to 305 s each on 16 vCPUs (Intel Xeon).", "RPBE single point on a slab in our DFT code, with a search for lower electronic states, 2 runs (64 to 71 atoms): 124 to 343 s each on 16 vCPUs (AMD EPYC, Intel Xeon).", "searches for saddles and their ends with a learned potential, and not DFT (71 atoms): 19 s on one shared H100.", "rev-vdW-DF2 force constants of an adsorbate by finite differences in our DFT code, 2 runs (71 atoms): 381 to 621 s each on 16 vCPUs (AMD EPYC, Intel Xeon)."]}